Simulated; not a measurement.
{"formula": "CaNb2O6", "space_group": "Pbcn", "property": "the electronic and static permittivities, Born charges and optical vibrations at Γ", "method": {"name": "the dielectric response, starting from the crystal as relaxed in RPBE", "program": "our DFT code", "run_in": "RPBE", "as_run": ["Our DFT code calculated the response to a field and the vibrations at Γ by perturbation theory in RPBE, for the relaxed crystal."], "by_quantity": ["birefringence: RPBE, of the electrons alone, at long wavelengths; in size", "refractive index: RPBE, of the electrons alone, at long wavelengths"], "in_general": "Perturbation theory gives the electronic permittivity and, except in most magnets, the Born charges. Where it can't take the ground state's functional, another stands in. Harmonic vibrations give the ions' part. Against measurements, r²SCAN's electronic permittivity was typically 5% off (HSE06's 2%), at worst 31% high or 66% low, and the top frequency 3%. Across 120 crystals, r²SCAN's static permittivity was typically 4% off below 20, and 21% above. Our DFT code gives the electrons' response and force constants. A repeat uses VASP. Our own scripts take slopes where runs give only forces or Berry phases, impose symmetry and sum rules, find the modes, and apply Gonze and Lee's formulas."}, "notes": ["Our DFT code calculated the response to a field and the vibrations at Γ by perturbation theory in RPBE, for the relaxed crystal."], "values": {"electronic_permittivity": 4.52, "static_permittivity": 23.6, "refractive_index": 2.127, "birefringence": 0.16, "lowest_optical_vibration_at_Γ_in_cm⁻¹": 46, "highest_vibration_at_Γ_without_the_longitudinal_shift_in_cm⁻¹": 864, "highest_vibration_at_Γ_with_the_longitudinal_shift_in_cm⁻¹": 864}, "structure": {"cell": {"a": 15.211, "b": 6.059, "c": 5.279}, "sites": [["Ca", "4c", 0, 0.2121, 0.25], ["Nb", "8d", 0.1657, 0.3168, 0.7152], ["O", "8d", 0.0876, 0.1144, 0.6078], ["O", "8d", 0.1039, 0.4252, 1.0124], ["O", "8d", 0.2451, 0.3521, 0.394]], "relaxed_in": "RPBE", "starting_structure": "a measured one from the Crystallography Open Database"}, "notes_on_the_results": {"notes": ["Electronic permittivity ε∞, with the ions held: 4.29 along a, 4.30 along b and 4.98 along c, with a mean of 4.52. Well below the gap and above the vibrations, the mean gives a refractive index of 2.127, and the birefringence is 0.160.", "Born charges in e, as means over directions: Ca +3.01 (principal values +2.57, +2.58 and +3.88), Nb +5.58 (principal values +4.27, +5.68 and +6.78), O1 −2.07 (principal values −3.76, −1.41 and −1.05), O2 −2.54 (principal values −4.27, −2.14 and −1.20), O3 −2.47 (principal values −4.67, −2.04 and −0.72).", "Static permittivity, with the ions free and the cell held: 20.2 along a, 20.7 along b and 29.9 along c, with a mean of 23.6. Of the 19.1 that the ions add to the mean, 4.51 comes from the vibration at 207 cm⁻¹ (kinetic energy 49% O, 40% Ca and 11% Nb), 2.26 from that at 205 cm⁻¹ (49% O and 49% Nb) and 2.08 from that at 123 cm⁻¹ (56% O and 40% Ca). The lowest vibration that adds 0.1 or more is at 103 cm⁻¹ (42% Nb, 33% O and 26% Ca), and adds 0.45. The polar vibrations' mean frequency, weighted by what each adds and taken over inverse squares, is 189 cm⁻¹.", "Optical vibrations at Γ, without the longitudinal shift, run from 46 to 864 cm⁻¹, and number 105. The lowest one's kinetic energy is 65% Nb and 34% O, and the highest one's 85% O and 15% Nb. With the field that a long polar wave brings, the polar vibrations reach 863 cm⁻¹ at most, so the highest frequency is still the 864 of one that isn't polar."]}, "run_times": {"this_calculation": ["Our DFT code, RPBE DFPT Γ-point phonons, permittivity and Born charges with their ground state (36 atoms, 24 k-points, 96-point k-mesh for the field's response in a reduced basis): 19 min on 16 vCPUs (Intel Xeon)."]}}